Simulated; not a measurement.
{"formula": "GaSe", "space_group": "P-6m2", "property": "point defect", "of": {"defect": "interstitial H"}, "method": {"name": "r²SCAN+rVV10 supercell at one k-point, searched from several starting structures in PBEsol, corrected for its size, and set against HSE06's band edges", "program": "VASP 6.6.1, with our DFT code for the band edges and the permittivity, and pydefect 0.10.1 for the correction", "known_error": "Hydrogen's levels were 0.07 eV from measured ones on average in eight semiconductors; formation energies were 0.5 eV off for Schottky and Frenkel pairs, nearly all in halides, and a like calculation of neutral oxygen vacancies was 0.8 eV off."}, "notes": ["Charges from +1 to −1 were calculated, in a supercell of 56 atoms whose images lie 9.9 Å apart. There, at one mean-value k-point, away from Γ, VASP relaxed 15 defect structures with PBEsol, and then, with r²SCAN+rVV10, the best at each charge that the defect held. A relaxation stops, often at its first step in the second functional, once it is predicted to gain under 4 meV more in the first or 8 meV in the second, and that gain is counted. One that runs out of steps may have up to 50 meV left. The size correction (after Kumagai and Oba) uses a static permittivity taken as 6.1 to 10.4 by axis. In our DFT code's perturbation theory with r²SCAN a polar vibration is too near zero in frequency to fix the permittivity, and that vibration is taken as real and very soft.", "H₂ is taken as no richer than at 1000 K and 1 bar, and all else is at 0 K.", "Only its likeliest places were calculated, so a lower one may have been missed. Only the nearest neighbours are listed, so longer bonds may be left out.", "The remaining notes are on the crystal's structure and ground state.", "The gap in r²SCAN+rVV10 is typically 20 to 30% too narrow, by our tests."], "structure": {"cell": {"a": 3.755, "c": 16.06}, "sites": [["Ga", "2g", 0, 0, 0.0757], ["Ga", "2h", "1/3", "2/3", 0.4243], ["Se", "2g", 0, 0, 0.3523], ["Se", "2i", "2/3", "1/3", 0.1478]], "relaxed_in": "r²SCAN+rVV10", "starting_structure": "a measured one from the Crystallography Open Database"}, "values": {"host_band_gap_eV": 1.84, "stable_charges": [1, -1], "transition_levels": [{"charges": "+1/-1", "above_valence_band_eV": 0.74, "below_conduction_band_eV": 1.1}], "formation_energy_with_fermi_level_at_valence_band_top_eV": {"+1": 1.19, "0": 2.26, "-1": 2.68}, "formation_energy_with_fermi_level_in_mid_gap_eV": 1.76, "growth_for_these_energies": {"favours_the_defect": "most", "chemical_potentials_from_elements_at_0_K_eV": {"H": -0.71}, "in_equilibrium_with": ["H₂ gas at 1000 K and 1 bar"]}, "capture_of_a_carrier": {"charge_before": 0, "captures": "hole", "zero_phonon_line_eV": 1.07, "relaxation_energy_eV": 1.49, "mean_phonon_energy_meV": null, "huang_rhys_factor": null, "classical_barrier_to_nonradiative_capture_eV": null, "emission_peak_if_radiative_eV": null, "emission_width_at_300_K_eV": null}}, "ground_state": {"method": "r²SCAN+rVV10", "program": "our DFT code", "energy_above_hull_meV_per_atom": 0, "magnetic_order": "none"}, "notes_on_the_results": {"notes": ["Aligned by the mean electrostatic potential, HSE06's valence-band top lies 0.18 eV below r²SCAN+rVV10's, and its conduction-band bottom 0.26 eV above r²SCAN+rVV10's, whose gap is 1.40 eV with the supercell's settings. Unless it is said below, a deep level stays put while those edges move, so its depth changes by that edge's shift.", "The level (+1/−1) takes more than one electron at once (negative U), and there the charge 0 lies 0.33 eV higher.", "At a charge of +1, it has 2 Ga at 1.68 Å. At a charge of −1, it has 1 Ga at 1.78 Å.", "At a charge of 0 the defect can capture a hole from the valence-band top, which frees 1.07 eV. The atoms then rearrange, by 7.3 amu^½ Å in mass-weighted distance, and give 1.49 eV to phonons, which is more than that, so it gives off no light. An atom moves by 1.5 Å or more, so that distance is too long if a like site lies nearer. By the forces that set off that motion, the phonons' mean energy is 14 meV, and so the Huang–Rhys factor is 104. The two states' parabolas cross 0.03 eV up, which is the classical barrier to capture without light. Any error in HSE06's gap passes into these energies. This capture is at the level (+1/0), 1.07 eV above the valence-band top and 0.77 eV below the conduction-band bottom. That isn't among the levels above, since the state at a charge of 0 misses being stable by 0.33 eV where it comes nearest. In that state, with one unpaired electron and 68% of the atoms' spin on one H, two Se and two Ga, it has 1 Ga at 1.84 Å. One pair of parabolas doesn't describe so long a move, so the phonons' energy, the Huang–Rhys factor and the barrier can't be trusted. In our tests in GaN, this method's emission peaks were 0.15 to 0.9 eV too low."]}, "run_times": {"this_property": ["Our DFT code, r²SCAN single point, 2 runs (8 atoms): 8 s (72 k-points) and 13 s (300 k-points) on 4 vCPUs (AMD EPYC).", "Our DFT code, r²SCAN single point with band energies, 3 runs (8 atoms): from 9 s (128 k-points, bands at 4 k-points) to 17 s (72 k-points, bands at 56 k-points) on 4 vCPUs (AMD EPYC), summing to 36 s.", "Our DFT code, HSE06 single point with band energies (8 atoms, 98 k-points, bands at 3 k-points): 63 s on 16 vCPUs (AMD EPYC).", "Our DFT code, r²SCAN DFPT Γ-point phonons, permittivity and Born charges with their ground state (8 atoms, 128 k-points, 432-point k-mesh for the density and further k-points of its own for the field's response): 59 s on 16 vCPUs (AMD EPYC).", "pydefect, finite-size charge corrections, 17 runs: 2 to 3 s each on 4 vCPUs (Intel Xeon), summing to 36 s.", "Its runs, timed or not, include those on the perfect crystal, and any on an element, but not those behind its hull of competing phases."]}}